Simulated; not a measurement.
{"title": "A matched pair for the selective deposition of Mo: Mo(C₆H₆)₂, with no inhibitor, on Mo(110) and on TiO₂", "precursor": "Mo(C₆H₆)₂ [bis(benzene)molybdenum]", "co-reactant": "H₂ [hydrogen]", "series": ["Selective deposition: each precursor, with no inhibitor, on two surfaces. The first is bare Mo(110), and the second is amorphous TiO₂ with 4.1 OH per nm²", "Selective deposition: Mo(C₆H₆)₂ [bis(benzene)molybdenum], with no inhibitor, on two surfaces. The first is bare Mo(110), and the second is each member in turn"], "method": "Plane-wave PAW DFT, on periodic slabs. Learned potentials quenched any glass and proposed the poses and paths, and r²SCAN+rVV10 refined the lowest, so it gives the structures, bond lengths and charges. The other functionals' energies are single points on those structures, with hybrids only where the slab has a gap. A lower pose or path may exist, and only a few sorts of first reaction were searched.", "known_errors": "Such calculations failed our test of whether they predict a measured selectivity. A kinetic rule, which we fixed beforehand, turned their energies into a call of growth on one surface, on the other, or with no selectivity. It was right for 22 of 50 published cases (44%), where always saying “no selectivity” is right for 25. Of the 25 selective cases it got 6 and had 3 backwards, and it called 9 of the other 25 selective. Where all the functionals agreed it was right for 19 of 38. On 24 further cases it got 11, as does that same guess. This tests the slabs, the energies and that rule together, and says nothing of any one energy's accuracy. The simpler comparisons of rates that are given here weren't tested themselves, and neither they nor the methods' agreement should be read as a forecast of whether or where a film grows. Each surface is one small, ideal patch, which is taken to stay as it is. A rate is that of the most reactive site that was found, however scarce, so a face with few such sites can seem as reactive as one with many. Steps, grain boundaries, dirt, later reactions, the precursor's decomposition in the gas and the growth of nuclei are left out, so a ratio of first steps' rates isn't a film's selectivity. This method's transition states missed our check against measurements: r²SCAN+rVV10 put 18 of 19, mostly of small molecules on silicon and metals, lower against the gas than experiments do, and was off by 0.38 eV on average (76% of their mean size, or 3.7 decades in a rate at 250 °C), and rev-vdW-DF2 by 0.30 eV (59%). A second check judged r²SCAN+rVV10's mean errors by pass marks that we fixed beforehand. Its measurements are mostly of small molecules, and its desorptions mostly of weakly bound ones, near 200 K. The 55 free-energy barriers to desorption from metals were 22% off, mostly too high, which passes, but is no better than guessing one value for all (rev-vdW-DF2 was 30% off, mostly too low, and misses). Without Au and Ag r²SCAN+rVV10's error is 32%, which would miss. The 31 on bare oxides and graphite were 18% off, which passes (rev-vdW-DF2 was 29% off, and misses). The 20 prefactors of desorption were 1.5 decades off, mostly too high, which only just passes, but is no better than guessing one value for all. The 16 free-energy barriers to a first reaction on metals were 26% off, mostly too low, which misses (rev-vdW-DF2 was 26% off, mostly too low, and misses). The 14 free-energy barriers to a layer's decomposition on metals were 51% off, mostly too high, which misses, and is no better than guessing one value for all (rev-vdW-DF2 was 50% off, and misses). The worst was four times too high, in a perfect layer that left its fragments no free site, and 3 more layers gave no value. The 10 chances that a precursor reacts at a collision were 4.2 decades off, too high in 8, which misses, and is no better than guessing one value for all (rev-vdW-DF2 was 4.0 decades off, too high in 8, and misses). About half of those references are our estimates from the dose that saturates a face, whereas the calculation is for its best site. The 12 chances that H₂ or CH₄ reacts at a collision with a metal were 1.6 decades off, too high in 12, which passes (rev-vdW-DF2 was 1.0 decades off, too high in 10, and passes). The 43 full layers' densities were 27% off, which misses. On metals the outcome was right for 42 of 43 molecules that react on heating, and 18 of 27 that leave whole, which misses. Another 5 of its slowest cases hadn't ended. No rate was checked for a precursor of Mo, Ru or Hf, on a native oxide, or for any precursor on a layer.", "definitions": "Energies are electronic ones, in eV, with no zero-point term. A binding energy, a top and a reaction energy count from the surface and the molecule apart, and are negative where they lie lower. A reaction's top is its highest saddle, or what stands in for one, and its products may lie higher still. Its barrier is that top above the whole molecule's bound state, as it's given. No barrier was searched between that state and the gas or a path's start, so the desorption barrier is taken as the binding's size. A reaction's values are those of the site where its path was followed, and its product may lie lower at another. A table of the fastest reaction's rates takes each method's own fastest at each temperature. A star marks what is bound to the surface, and ·H a molecule or ligand that has taken up a hydrogen.", "rates": {"about": "Rates are by transition-state theory, from each named method's energies on r²SCAN+rVV10's structures, with a value for each temperature. The spread is the range of the methods' logarithms. rev-vdW-DF2 and optB88-vdW are close kin, so their agreement shows little. Gases are ideal, with their translation, rigid rotation, symmetry number and spin. Calculated vibrations are r²SCAN+rVV10's harmonic ones, of the whole molecule and of the surface's light atoms that it engages. A small imaginary one counts as real, and any under 50 cm⁻¹ is raised to that. Estimated vibrations come from a rule of ours, which turns a gas's rigid motions into soft vibrations and is fitted to calculated ones, so their prefactors are only typical ones. On 919 calculated states, most of them outside that fit, it misses the free energy's thermal part by 12% on average (about 13-fold in a rate at 280 °C), and by far more with bulky ligands, so it's shifted to match a like calculated state where there is one. Where H₂ meets a precursor's fragment, the estimate for a top or an added product is instead the median of the like calculated ones, which misses those by 7% on average. Every site is taken to cover 0.2 nm², to match the calculated one, to ignore its neighbours and to trap each molecule that strikes it while it's empty. Desorption follows from that by detailed balance. “At once” marks a constant over kT/h, about 10¹³ s⁻¹, where this theory fails and no spread is given. A reaction's rate is how fast an unreacted site is converted for good, if that were its only reaction. A product can fall back until its by-product leaves, or until a further step uses it up, which is assumed to take a second. Only the time that a site spends unreacted is counted, so a rate can exceed that step's. An H atom that splits off an arriving molecule on a metal is assumed not to return. The rate includes the wait for a molecule, so it can't exceed the collisions, and methods that all reach that limit may still differ on the barrier. Tunnelling, other conformers and a weakly bound molecule's free gliding are left out, so the spread isn't the whole error. These are single steps on an ideal face, and not rates of growth.", "celsius": [150, 250, 350], "pressures_Pa": {"precursor": 10, "co-reactant": 100}}, "surfaces": {"Mo(110)": {"is": "bare Mo(110)", "work_function_eV": {"r²SCAN+rVV10": 4.74}}, "TiO₂": {"is": "amorphous TiO₂ with 4.1 OH per nm²", "note": "This is one patch of 1.5 nm² of one glass, whose sites differ from each other and from other patches'. It has a hollow about 5 Å deep. In r²SCAN+rVV10 its three water molecules gain 1.35, 1.05 and 0.44 eV in turn, so the last is too weakly bound to stay even in moist air, and the second would probably desorb in a hot, dry reactor.", "slab's_band_edges_from_the_vacuum_eV": {"r²SCAN+rVV10": {"highest_filled": -7.81, "lowest_empty": -4.6}, "HSE06-D3(BJ)": {"highest_filled": -8.55, "lowest_empty": -4.15}}}}, "precursor_on_the_clean_surfaces": {"Mo(110)": {"cell": "1.12 nm², 64 atoms before the gas, 3×3 k-points and 510 eV", "doubts": ["Some of these results are doubtful; see the notes after them."], "whole_molecule": {"held_by": "3 bonds between its Mo and the face's Mo and 15 bonds between its C and the face's Mo", "shortest_distances_Å": {"its Mo to the face's Mo": 2.44, "its C to the face's Mo": 2.16}, "its_most_stretched_bond": "Mo–C, by 128%", "bader_charge_of_the_bound_molecule_e": -2.13, "binding_energy_eV": {"r²SCAN+rVV10": -4.48, "rev-vdW-DF2": -4.0, "optB88-vdW": -3.71, "spread": "0.77 eV (17%)"}, "vibrations": "calculated"}, "fastest_reaction_by_r²SCAN+rVV10_at_250_C": {"equation": "Mo(C₆H₆)₂ → C₁₂H₁₁Mo* + H*, by C–H scission", "doubts": ["Its top is the highest structure on the lowest way through all that DFT's search calculated, and may be no true saddle.", "Some of these results are doubtful; see the notes after them."], "sort": "scission of one of its C–H bonds", "lengths_at_its_top_Å": {"C–H, parting": 1.58}, "bader_charge_of_the_gas's_atoms_at_its_end_e": -2.71, "reaction_energy_eV": {"r²SCAN+rVV10": -4.9, "rev-vdW-DF2": -4.37, "optB88-vdW": -4.07, "spread": "0.83 eV (17%)"}, "vibrations": "calculated", "log10_prefactor_per_second_at_250_C": 13.2, "notes_on_the_results": {"doubts": ["An approximate top stands in for its transition state, so its rate is rough.", "On its path the molecule comes near its periodic image, so the values include that contact."]}}, "notes_on_the_results": {"doubts": ["The bound molecule comes within 2.0 Å of its periodic image, so its energy includes that contact.", "The bound molecule has a bond far longer than in the gas (Mo–C, by 128%), so it's only loosely called whole. Its binding, and the barriers that count from it, are those of a molecule that has already opened or partly come apart."]}}, "TiO₂": {"cell": "1.46 nm², 117 atoms before the gas, 1×1 k-points and 540 eV", "whole_molecule": {"held_by": "its charge, as an ion, with no bond or hydrogen bond, going by distances", "shortest_distances_Å": {"its Mo to the face's H": 2.95}, "bader_charge_of_the_bound_molecule_e": 0.54, "binding_energy_eV": {"r²SCAN+rVV10": -1.31, "rev-vdW-DF2": -1.2, "optB88-vdW": -1.54, "HSE06-D3(BJ)": -1.27, "spread": "0.34 eV (26%)"}, "vibrations": "calculated"}, "fastest_reaction_by_r²SCAN+rVV10_at_250_C": {"equation": "Mo(C₆H₆)₂ → Mo(C₆H₆)* + C₆H₆", "doubts": ["Some of these results are doubtful; see the notes after them."], "sort": "loss of its C₆H₆ to the gas", "lengths_at_its_top_Å": {"Mo–C, parting": 2.44, "Mo–O, forming": 2.1}, "reaction_energy_with_the_by_product_in_the_gas_eV": {"r²SCAN+rVV10": 0.11, "rev-vdW-DF2": 0.31, "optB88-vdW": 0.02, "HSE06-D3(BJ)": -0.03, "spread": "0.34 eV (309%)"}, "the_same_with_the_product_settled_to_a_lower_form_which_the_rates_do_not_use_eV": {"r²SCAN+rVV10": -0.03, "rev-vdW-DF2": -0.01, "optB88-vdW": -0.27, "HSE06-D3(BJ)": 0.02, "spread": "0.29 eV"}, "desorption_barrier_of_the_by_product_eV": {"r²SCAN+rVV10": 0.65, "rev-vdW-DF2": 0.49, "HSE06-D3(BJ)": 0.73}, "vibrations": "calculated", "log10_prefactor_per_second_at_250_C": 13.1, "notes_on_the_results": {"doubts": ["The total spin changes on its way, and that crossing wasn't calculated.", "One of its bonds parts where no saddle was located, so its saddle is that of another stage.", "Its saddle is very loose, or another motion's."]}}, "other_reactions": [{"equation": "O–H* + Mo(C₆H₆)₂ → O–Mo(C₆H₆)(C₆H₆·H)*", "r²SCAN+rVV10": {"reaction_energy_eV": -1.05}, "notes_on_the_results": {"doubts": ["A path with a saddle 0.33 eV lower was passed over, for its poorer product or its other stages."]}}], "notes_on_the_results": {"doubts": ["In r²SCAN+rVV10 both the bound molecule and the face have gained spin, so an electron has probably moved between them, and the binding includes that.", "The bound molecule is an ion, with a Bader charge of +0.5 e and no bond to the face."]}}}, "co_reactant_on_the_clean_surface": {"Mo(110)": {"cell": "1.12 nm², 64 atoms before the gas, 3×3 k-points and 510 eV", "whole_molecule": {"held_by": "2 bonds between its H and the face's Mo", "shortest_distances_Å": {"its H to the face's Mo": 1.88}, "its_most_stretched_bond": "H–H, by 17%", "bader_charge_of_the_bound_molecule_e": -0.17, "binding_energy_eV": {"r²SCAN+rVV10": -0.5, "rev-vdW-DF2": -0.4, "optB88-vdW": -0.35, "spread": "0.15 eV (30%)"}, "vibrations": "calculated", "desorption": {"log10_prefactor_per_second_at_250_C": 14.5, "log10_rate_constant_per_second": {"r²SCAN+rVV10": [9.2, 10.2, 10.9], "rev-vdW-DF2": [10.3, 11.1, 11.7], "optB88-vdW": [10.9, 11.6, 12.1], "spread": [1.7, 1.4, 1.2]}}}, "fastest_reaction_by_r²SCAN+rVV10_at_250_C": {"equation": "H₂ → H* + H*", "sort": "scission of its H–H bond", "lengths_at_its_top_Å": {"H–H, parting": 1.06}, "bader_charge_of_the_gas's_atoms_at_its_end_e": -0.98, "barrier_eV": {"r²SCAN+rVV10": 0.05, "rev-vdW-DF2": 0.07, "optB88-vdW": 0.08, "spread": "0.03 eV"}, "top_eV": {"r²SCAN+rVV10": -0.45, "rev-vdW-DF2": -0.34, "optB88-vdW": -0.27, "spread": "0.18 eV (40%)"}, "reaction_energy_eV": {"r²SCAN+rVV10": -1.62, "rev-vdW-DF2": -1.41, "optB88-vdW": -1.33, "spread": "0.29 eV (18%)"}, "vibrations": "calculated"}, "log10_rate_of_the_fastest_reaction_per_site_per_second": {"r²SCAN+rVV10": [6.3, 6.2, 6.2], "rev-vdW-DF2": [6.3, 6.2, 6.1], "optB88-vdW": [6.2, 6.2, 6.1], "spread": [0.1, 0.0, 0.1]}}}, "co_reactant_on_what_the_precursor_leaves_at_250_C": {"TiO₂": {"the_fragment": "It's the product of Mo(C₆H₆)₂ → Mo(C₆H₆)* + C₆H₆. The fragment is taken as given. By r²SCAN+rVV10 at 250 °C and 10 Pa it forms at 10^1.8 s⁻¹ for each site. That first reaction has doubts of its own. An atom that is called the face's may be the fragment's.", "cell": "1.46 nm², 130 atoms before the gas, 1×1 k-points and 540 eV", "whole_molecule": {"held_by": "2 bonds between its H and the face's Mo", "shortest_distances_Å": {"its H to the face's Mo": 1.9}, "its_most_stretched_bond": "H–H, by 10%", "bader_charge_of_the_bound_molecule_e": -0.06, "binding_energy_eV": {"r²SCAN+rVV10": -0.36, "rev-vdW-DF2": -0.24, "optB88-vdW": -0.23, "HSE06-D3(BJ)": -0.38, "spread": "0.15 eV (42%)"}, "vibrations": "calculated", "desorption": {"log10_prefactor_per_second_at_250_C": 15.5, "log10_rate_constant_per_second": {"r²SCAN+rVV10": [12.4, 13.0, "at once"], "rev-vdW-DF2": ["at once", "at once", "at once"], "optB88-vdW": ["at once", "at once", "at once"], "HSE06-D3(BJ)": [12.2, 12.8, "at once"]}}}, "fastest_reaction_by_r²SCAN+rVV10_at_250_C": {"equation": "Mo(C₆H₆)* + H₂ → Mo(H₂)* + C₆H₆, with the co-reactant's H–H bond parted", "doubts": ["Some of these results are doubtful; see the notes after them."], "sort": "displacement of the fragment's C₆H₆", "lengths_at_its_top_Å": {"Mo–C, parting": 2.63, "Mo–H, forming": 1.68}, "barrier_eV": {"rev-vdW-DF2": 1.13, "optB88-vdW": 1.0, "HSE06-D3(BJ)": 1.24}, "top_eV": {"rev-vdW-DF2": 0.89, "optB88-vdW": 0.77, "HSE06-D3(BJ)": 0.87}, "reaction_energy_with_the_by_product_in_the_gas_eV": {"r²SCAN+rVV10": 1.4, "rev-vdW-DF2": 1.66, "optB88-vdW": 1.59, "HSE06-D3(BJ)": 1.39, "spread": "0.27 eV (19%)"}, "vibrations": "calculated", "log10_prefactor_per_second_at_250_C": 13.5, "notes_on_the_results": {"doubts": ["The total spin changes on its way, and that crossing wasn't calculated."]}}, "log10_rate_of_the_fastest_reaction_per_site_per_second": {"r²SCAN+rVV10": [-7.0, -4.0, -2.2], "rev-vdW-DF2": [-10.1, -6.5, -4.2], "optB88-vdW": [-9.2, -5.8, -3.5], "HSE06-D3(BJ)": [-7.3, -4.9, -3.5], "spread": [3.1, 2.5, 2.0]}, "other_reactions": [{"equation": "Mo(C₆H₆)* + H₂ → MoH(C₆H₆·H)*", "r²SCAN+rVV10": {"top_eV": 0.21, "reaction_energy_eV": -0.23}, "notes_on_the_results": {"doubts": ["At 250 °C its product mostly falls back."]}}, {"equation": "Mo(C₆H₆)* + H₂ → MoH(C₆H₆)* + H*, with that H on an atom that held the fragment", "r²SCAN+rVV10": {"top_eV": 1.09, "reaction_energy_eV": 0.48}, "notes_on_the_results": {"doubts": ["At 250 °C its product mostly falls back."]}}]}}, "comparison": {"about": "These are calculated steps on ideal slabs, and no forecast of whether or where a film grows, even where the methods agree. A rule that we built on such steps called 22 of 50 published cases of selective deposition rightly (44%), where always saying “no selectivity” gets 25. What follows comes from the same states as the rates above. The precursor's uptake is how often an empty site gains it for at least a second. Where the bound molecule stays that long, every collision is assumed to count, less any that a calculated saddle before that state turns back. Otherwise it's the collisions times the chance of its likeliest reaction that leaves its central atom there. It has a range where a product can fall back or carry that atom off, or where the whole molecule, if it ignored its neighbours, would fill most sites but leaves within a second, as the further step that uses that state up takes a second or no time. Where r²SCAN+rVV10 has a by-product leave within that second, its calculated exit is the further step, and gives no range.", "log10_of_the_precursor's_uptake_on_Mo(110)_over_that_on_TiO₂": {"r²SCAN+rVV10": ["0.0 to 2.1", 2.4, 2.5], "rev-vdW-DF2": ["0.0 to 6.2", 5.7, 5.3], "optB88-vdW": [0.0, "0.0 to 1.4", 1.7], "spread": [6.2, 5.7, 3.6]}, "at_250_C": "By r²SCAN+rVV10, on Mo(110) the precursor binds by 4.5 eV and stays, and is assumed to be taken up at every collision, which is an upper limit, as any barrier on its way in is left out. On Mo(110) its bound state already has a bond far longer than in the gas, and so is partly reacted. On TiO₂ the precursor is taken up by reacting (Mo(C₆H₆)₂ → Mo(C₆H₆)* + C₆H₆), at about 10^2 s⁻¹. On TiO₂ part of that reaction's way has no calculated top, so the rate may be too high. On TiO₂ that reaction may have an easier way than the one that is given, so the rate may be too low. Its calculated uptake is at least tenfold faster on Mo(110) by r²SCAN+rVV10 and rev-vdW-DF2, but left undecided between the two by optB88-vdW. It's over 1 s⁻¹ on both by r²SCAN+rVV10 and optB88-vdW."}, "run_times": {"about": "Measured hours of all the calculations that this pair draws on, most of which other records share. A card is a GPU.", "programs": ["dft", "dft", "PET-MAD-S 1.6.0", "simple-dftd3 1.7"], "r²SCAN+rVV10": {"core_hours": 1763.23}, "rev-vdW-DF2": {"core_hours": 43.89}, "optB88-vdW": {"core_hours": 52.3}, "HSE06-D3(BJ)": {"core_hours": 174.91, "card_hours": 0.01}, "searches, and other runs": {"core_hours": 254.57, "card_hours": 0.23}}}